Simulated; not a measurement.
{"formula": "SrRhZnGa", "space_group": "R3m", "property": "relaxed structure and formation energy", "method": {"name": "r²SCAN", "program": "dft", "known_error": "On alloys and other crystals with few anions or none in our tests, it missed measured formation enthalpies by 0.05 eV per atom and volumes by 1.5% on average. Its competing phases and elements may have used any of our builds. Put on one zero, their energies agreed within 0.13 meV per atom in nine of ten, but about one magnetic run in fifty ended in another state."}, "notes": ["A learned potential took the relaxation's first steps, and DFT finished it. No distortion of lower symmetry was looked for, except any that an order of spins or orbitals brings, so the crystal may be unstable against one.", "The hull is built from a list of measured and predicted phases of these elements, in the same method. Most of those were relaxed by a learned potential and then loosely by DFT, which in a few left the potential's cell as it was.", "In our tests the cohesive energies of 22 transition metals missed by 0.4 eV per atom on average, and a compound carries its elements' errors in proportion.", "The states at the Fermi level are averaged over about 0.1 eV.", "The formation energy is relative to fcc Sr (ferromagnetic in r²SCAN, unlike the real metal; the moments lower that metal by about 8 meV per Sr atom), fcc Rh, hcp Zn and α-Ga.", "Our list of phases has no other structure of this formula, so none was compared."], "structure": {"cell": {"a": 4.341, "c": 16.353}, "sites": [["Sr", "3a", 0, 0, 0], ["Rh", "3a", 0, 0, 0.1885], ["Zn", "3a", 0, 0, 0.8108], ["Ga", "3a", 0, 0, 0.5241]], "relaxed_in": "r²SCAN", "before_relaxation": {"source": "a calculated one from the Alexandria database", "space_group": "R3m", "cell": {"a": 4.398, "c": 16.259}, "sites": [["Sr", "3a", 0, 0, 0], ["Rh", "3a", 0, 0, 0.19], ["Zn", "3a", 0, 0, 0.8099], ["Ga", "3a", 0, 0, 0.5255]]}}, "values": {"formation_energy_eV_per_atom": -0.524, "energy_above_hull_meV_per_atom": 61, "cohesive_energy_eV_per_atom": 3.41, "band_gap_eV": 0.0, "states_at_fermi_level_per_eV_per_atom": 0.45, "unenhanced_sommerfeld_coefficient_mJ_per_K2_per_mol_of_atoms": 1.06, "density_g_per_cm3": 6.08, "volume_Å3_per_atom": 22.24, "magnetic_order": "none", "dimensions_of_bonding": 3, "is_polar": true, "nearest_neighbours_Å": {"Rh–Ga": 2.51, "Rh–Zn": 2.61, "Sr–Rh": 3.08}, "neighbours": {"Sr": "4 Rh (1 at 3.08 and 3 at 3.45 Å), 4 Zn (1 at 3.09 and 3 at 3.44 Å) and 3 Ga at 3.42 Å", "Rh": "3 Ga at 2.51 Å, 3 Zn at 2.61 Å and 4 Sr (1 at 3.08 and 3 at 3.45 Å)", "Zn": "3 Rh at 2.61 Å, 3 Ga at 2.62 Å and 4 Sr (1 at 3.09 and 3 at 3.44 Å)", "Ga": "3 Rh at 2.51 Å, 3 Zn at 2.62 Å and 3 Sr at 3.42 Å"}, "lowest_mixture_of_other_formulas": [{"formula": "SrRhGa", "space_group": "P4/nmm", "share_of_atoms": 0.45, "formation_energy_eV_per_atom": -0.699, "structure_is_from": "OQMD"}, {"formula": "SrZn5", "space_group": "Pnma", "share_of_atoms": 0.3, "formation_energy_eV_per_atom": -0.26, "structure_is_from": "the Materials Project"}, {"formula": "SrRh2Ga2", "space_group": "Fddd", "share_of_atoms": 0.25, "formation_energy_eV_per_atom": -0.768, "structure_is_from": "the Materials Project"}], "energy_above_that_mixture_meV_per_atom": 61}, "notes_on_the_results": {"notes": ["No lower state came from starting with parallel or opposed spins."]}, "run_times": {"relaxation_and_ground_state": ["The learned potential PET-MAD, first guess at the structure, which DFT may not use (4 atoms): 14 s on 4 vCPUs (AMD EPYC).", "r²SCAN single point, 7 runs: from 7 s (4 atoms, 432 k-points, light settings) to 13 s (8 atoms, 256 k-points, spin-polarised, light settings) on 4 vCPUs (AMD EPYC), summing to 71 s.", "r²SCAN single point, 2 runs (8 atoms, spin-polarised, light settings): 10 s (216 k-points) and 10 s (256 k-points) on 16 vCPUs (AMD EPYC).", "r²SCAN relaxation (4 atoms, 500 k-points, 4 steps): 13 s on 4 vCPUs (AMD EPYC).", "r²SCAN relaxation (4 atoms, 2,560 k-points, 6 steps): 11 s on 16 vCPUs (AMD EPYC).", "r²SCAN single point with band energies (4 atoms, 675 k-points, bands at 264 k-points): 29 s on 4 vCPUs (AMD EPYC).", "Together these used 17 vCPU-minutes."]}}